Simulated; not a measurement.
{"formula": "LiH2F3", "space_group": "Pnma", "property": "one free layer's structure and bands, and the energy to peel it off the crystal", "method": {"name": "r²SCAN+rVV10, with HSE06 for the gap that is marked so", "program": "dft", "known_error": "In our tests its exfoliation energies lay within the wide scatter of measurements for three crystals and 35% under the one measurement for a fourth, the gaps of 11 monolayers were on average a fifth narrower than tunnelling spectra give on a substrate (which itself narrows them), and the ionisation energies of three dichalcogenides were within 0.15 eV of the usual values on a substrate, so that with the narrow gaps their affinities came out 0.4 to 0.6 eV too large, while wide-gap BN's ionisation energy was 1.5 eV too small. Those tests were all without HSE06."}, "notes": ["Energies are for each Å² that the layer has in the crystal.", "The layers touch through hydrogen atoms and may be held by hydrogen bonds, which hold none of the crystals in our tests.", "The layer's values leave out spin–orbit coupling.", "The shortest contact between the crystal's layers is H–F.", "The layer was relaxed with about 14 Å of vacuum between its images, keeping its symmetry, and wasn't tested for distortions or unstable vibrations. Its cell is converged to about 0.3% by its stress, with any steps made between relaxations in fixed cells.", "The space group and the ground state are the bulk crystal's, as are the sizes of the errors in the later notes, though their warnings about the method hold for the layer too.", "The remaining notes are on the crystal's structure and ground state.", "The gap of a halide in r²SCAN+rVV10 is typically 25 to 35% too narrow, by our tests."], "caution": "Some of these results are doubtful; see the notes after them.", "structure": {"free_layer": {"layer_group_in_its_standard_setting": "pm2_1b", "cell": {"a": 2.782, "b": 6.897, "gamma": 90.0}, "columns": ["element", "x", "y", "height_Å"], "atoms": [["Li", 0.0, 0.5602, -0.814], ["Li", 0.0, 0.0602, 0.814], ["H", 0.0, 0.9276, -1.462], ["H", 0.5, 0.2578, -1.168], ["H", 0.5, 0.7578, 1.168], ["H", 0.0, 0.4276, 1.462], ["F", 0.0, 0.7976, -1.744], ["F", 0.5, 0.4004, -1.555], ["F", 0.5, 0.097, -0.623], ["F", 0.5, 0.597, 0.623], ["F", 0.5, 0.9004, 1.555], ["F", 0.0, 0.2976, 1.744]], "relaxed_in": "r²SCAN+rVV10"}, "bulk_crystal": {"cell": {"a": 7.19, "b": 2.957, "c": 8.978}, "sites": [["Li", "4c", 0.1288, 0.25, 0.2304], ["H", "4c", 0.0925, 0.25, 0.6137], ["H", "4c", 0.3325, 0.25, 0.459], ["F", "4c", 0.2807, 0.25, 0.6019], ["F", "4c", 0.3704, 0.25, 0.3509], ["F", "4c", 0.4549, 0.25, 0.8685]], "relaxed_in": "r²SCAN+rVV10", "starting_structure": "a guess, made by putting other elements into another crystal's structure, and relaxing or resizing it with learned potentials"}}, "values": {"exfoliation_energy_meV_per_Å2": null, "exfoliation_energy_without_relaxing_the_layer_meV_per_Å2": 109.3, "layer_band_gap_eV": null, "layer_spacing_in_the_crystal_Å": 4.49, "shortest_contact_between_layers_Å": 1.34}, "ground_state": {"method": "r²SCAN+rVV10", "program": "dft", "energy_above_hull_meV_per_atom": 0, "magnetic_order": "none"}, "notes_on_the_results": {"notes": ["As the free layer relaxes it breaks or forms bonds (F–Li goes from 2.05 to 3.13 Å), so it's no longer the crystal's layer. So the relaxed layer's figures are unreliable, and none is given as a value. Its structure is given as its runs left it.", "The layer changes its shape when it's freed, with atoms moving by up to 0.8 Å.", "Where the edges lie is less sure than the gap, since other valleys may come close.", "In HSE06, by the DFT code, at the same positions and without spin–orbit coupling, the layer's gap is 9.63 eV, direct or nearly so. The crystal's gap in HSE06 is 10.64 eV."]}, "run_times": {"this_property": ["r²SCAN+rVV10 single point, 3 runs: from 9 s to 15 s (both of those: 12 atoms, 32 k-points, cell with vacuum) on 4 vCPUs (Intel Xeon), summing to 37 s.", "r²SCAN+rVV10 single point, 12 runs (24 atoms, 96 k-points): 2 to 16 s each on 16 vCPUs, summing to 77 s.", "r²SCAN+rVV10 relaxation in a fixed cell, 8 runs: from 4 s (12 atoms, 32 k-points, cell with vacuum, 6 steps) to 17 s (12 atoms, 32 k-points, cell with vacuum, 13 steps) on 16 vCPUs, summing to 85 s.", "r²SCAN+rVV10 relaxation in a fixed cell, 2 runs (12 atoms, 32 k-points, cell with vacuum): 18 s (4 steps) and 21 s (6 steps) on 4 vCPUs (Intel Xeon).", "r²SCAN+rVV10 single point with band energies (12 atoms, 32 k-points, bands at 57 k-points, cell with vacuum): 9 s on 16 vCPUs (Intel Xeon).", "r²SCAN+rVV10 single point with band energies, 2 runs (12 atoms, 32 k-points, cell with vacuum): 12 s (bands at 6 k-points) and 13 s (bands at 15 k-points) on 4 vCPUs (Intel Xeon).", "HSE06 single point with band energies, 2 runs: 11 s (24 atoms, 32 k-points, bands at 1 k-point) and 14 s (12 atoms, 24 k-points, bands at 2 k-points, cell with vacuum) on 16 vCPUs.", "Together these used 59 vCPU-minutes."]}}